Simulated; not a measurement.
{"formula": "BaB2O4", "space_group": "R3c", "property": "Seebeck coefficient against doping and temperature", "of": {"carriers": "electrons"}, "method": {"name": "Boltzmann equation at a constant relaxation time, on HSE06's bands with spin–orbit coupling, as our own script fitted them to its levels and r²SCAN's", "program": "The DFT code and BoltzTraP2 26.3.1", "known_error": "In our only tests with gaps over 1 eV in r²SCAN, on three oxides and TiCoSb, whose gaps reach 2.2 eV, it fell short of all 14 measured coefficients, typically by a third. Our checks add no k-points between the lines that a note describes, so a value can occasionally be off by several times what they show, above all where many bands cross near an edge, as in a supercell."}, "notes": ["Each mass is that of one parabolic band with as many electrons and the same conductivity or Seebeck coefficient.", "The values without an axis are for grains of all orientations side by side.", "While one sign of carrier conducts, the coefficient depends on how the relaxation time changes with energy, and not on its length. The second set of values has scattering in proportion to the density of states, which in doped crystals missed measurements by more, nearly always falling short, and sometimes had the wrong sign.", "The highest power factor is sought among the dopings of 10¹⁷ to 10²¹ per cm³ that give the coefficient the carriers' own sign, and leave the Fermi level within 0.5 eV of the gap.", "Doping only moves the Fermi level in the static crystal's bands, which is crude at 10²¹ per cm³. Phonon drag and polarons are left out, and whether the crystal can be so doped or so heated isn't calculated.", "The remaining notes are on the crystal's structure and ground state.", "A real form can lie above another if it is made at high pressure or temperature. DFT can also misrank two forms, as r²SCAN puts rutile above anatase, and hcp Co above bcc.", "The gap in r²SCAN is typically 20 to 30% too narrow, by our tests."], "caution": "Some of these results are doubtful; see the notes after them.", "values": {"net_doping_per_cm3": [1e+18, 1e+19, 1e+20, 1e+21], "seebeck_coefficient_microvolt_per_K": {"300 K": [-409, -218, -71, null], "600 K": [-500, -304, -129, null], "900 K": [-553, -356, -172, null]}, "seebeck_coefficient_with_scattering_by_density_of_states_microvolt_per_K": {"300 K": [-364, -176, -46, null], "600 K": [-452, -257, -90, null], "900 K": [-502, -306, -125, null]}, "seebeck_coefficient_by_axis_microvolt_per_K": {"a": {"300 K": [-408, -217, -70, null], "600 K": [-498, -302, -126, null], "900 K": [-550, -353, -167, null]}, "c": {"300 K": [-410, -219, -73, null], "600 K": [-502, -306, -131, null], "900 K": [-557, -360, -176, null]}}, "conductivity_over_relaxation_time_1e18_per_ohm_m_s": {"300 K": [0.055, 0.55, 5.3, null], "600 K": [0.053, 0.53, 5.1, null], "900 K": [0.051, 0.51, 5.0, null]}, "conductivity_over_relaxation_time_by_axis_1e18_per_ohm_m_s": {"a": {"300 K": [0.045, 0.44, 4.2, null], "600 K": [0.043, 0.43, 4.1, null], "900 K": [0.041, 0.41, 3.9, null]}, "c": {"300 K": [0.076, 0.75, 7.3, null], "600 K": [0.074, 0.74, 7.2, null], "900 K": [0.073, 0.72, 7.1, null]}}, "fermi_level_above_the_conduction_band_bottom_eV": {"300 K": [-0.06, 0.01, 0.14, null], "600 K": [-0.17, -0.05, 0.13, null], "900 K": [-0.31, -0.12, 0.1, null]}, "conductivity_mass_in_electron_masses": {"300 K": [0.51, 0.52, 0.54, null], "600 K": [0.53, 0.53, 0.55, null], "900 K": [0.55, 0.55, 0.57, null]}, "seebeck_mass_in_electron_masses": {"300 K": [0.52, 0.52, 0.53, null], "600 K": [0.53, 0.53, 0.53, null], "900 K": [0.53, 0.53, 0.54, null]}, "highest_power_factor_over_relaxation_time_1e10_W_per_m_K2_s": {"300 K": 3.1, "600 K": 8.5, "900 K": 15}, "doping_at_that_power_factor_per_cm3": {"300 K": 3e+19, "600 K": 9e+19, "900 K": 2e+20}, "seebeck_coefficient_at_that_power_factor_microvolt_per_K": {"300 K": -134, "600 K": -134, "900 K": -140}, "gap_of_these_bands_eV": 6.61}, "structure": {"cell": {"a": 12.57, "c": 12.701}, "sites": [["Ba", "18b", 0.0032, 0.3601, 0], ["B", "18b", 0.1232, 0.0221, 0.1382], ["B", "18b", 0.1296, 0.0426, 0.8761], ["O", "18b", 0.0218, 0.1186, 0.6357], ["O", "18b", 0.0413, 0.1241, 0.3782], ["O", "18b", 0.1417, 0.4288, 0.8116], ["O", "18b", 0.1696, 0.4177, 0.5374]], "relaxed_in": "r²SCAN", "starting_structure": "a measured one from the Crystallography Open Database"}, "ground_state": {"method": "r²SCAN", "program": "dft", "energy_above_hull_meV_per_atom": 8, "magnetic_order": "none"}, "notes_on_the_results": {"notes": ["The bands are r²SCAN's, corrected by a fit to HSE06's own levels at 34 k-points. Near the edges the fit misses a point that is left out of it by about 3 meV, on average.", "The bands have a gap of 6.61 eV, against a gap of 5.47 eV in r²SCAN with spin–orbit coupling.", "Within 0.3 eV of their bottom, the conduction bands have minima at Γ (one valley).", "The sums count the calculated bands' states within 1.2 eV of the band edges, with BoltzTraP2's limit on the Fermi function's argument (fd._FD_XMAX) set to 60. For the second set, our script finds the mean squared velocity at each energy in bins of 0.005 meV, on up to eight randomly shifted k-meshes.", "BoltzTraP2 interpolated the bands from 211 k-points that symmetry leaves distinct, and misses further points near the edges by about 1 meV. The crystal's lattice planes lie up to 8.3 Å apart, so each k-point near a band edge was put on a line of 12 across the zone, at right angles to those planes. As a check, the sums were repeated with lines of half as many, with other random shifts. That changes the given tables of Seebeck coefficients and conductivities by 2% or less, with a coefficient's size taken as at least 86 μV/K and at most 500.", "A null Seebeck coefficient at one doping is where the Fermi level would lie over 0.5 eV beyond the gap, which wasn't calculated.", "The remaining notes are on the crystal's structure and ground state.", "The crystal lies 8 meV per atom above another structure of this formula, one from our own calculations in space group P2_1/c."]}, "run_times": {"this_property": ["r²SCAN+SOC single point with band energies, 5 runs (42 atoms, 3×3×3 k-mesh): from 22 s (bands at 4 k-points) to 2.1 min (bands at 58 k-points) on 16 vCPUs (AMD EPYC), summing to 4.6 min.", "Gaussian-process model of a hybrid's correction to the bands, 3 runs: 1 to 2 s each on 4 vCPUs (AMD EPYC), summing to 5 s.", "HSE06+SOC single point with band energies, 5 runs (42 atoms, 2×2×2 k-mesh, bands at 6 k-points, light settings): 4.3 to 5.0 min each on 32 vCPUs (AMD EPYC), summing to 24 min.", "r²SCAN+SOC single point with band energies, 3 runs (42 atoms, 3×3×3 k-mesh): from 2.2 min (bands at 57 k-points) to 2.9 min (bands at 58 k-points) on 16 vCPUs (Intel Xeon), summing to 7.7 min.", "BoltzTraP2, band interpolation and Boltzmann transport, 2 runs (42 atoms): 32 s (52 bands, 211 irreducible k-points) and 38 s (50 bands, 129 irreducible k-points) on 4 vCPUs (AMD EPYC).", "BoltzTraP2, band interpolation and search for valleys (42 atoms, 52 bands, 45 irreducible k-points): 2 s on 4 vCPUs (AMD EPYC).", "Together these used 16 vCPU-hours."]}}